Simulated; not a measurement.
{"formula": "Y3Fe2Ir4", "space_group": "P-1", "property": "electric field gradients and quadrupole couplings", "method": {"name": "r²SCAN", "program": "dft", "known_error": "These runs use the DFT code's usual PAW data, as the ground state did."}, "notes": ["The gradients are for atoms at rest. Vzz is the tensor's principal value of largest size. A coupling is the size of eQVzz/h, for the isotope's tabulated quadrupole moment Q (Stone, IAEA, INDC(NDS)-0833, 2021). A site's number counts its element's sites in the structure's order.", "Spin–orbit coupling is left out, which can move the gradients at and beside Ir. In our tests it moved some heavy elements' by next to nothing, and Bi's in Bi₂Se₃ by over half.", "The gradients are those of the magnetic state, whose order, uneven filling of the orbitals or slight distortion can give a site a gradient or an asymmetry that the structure's symmetry forbids. Where it makes a site's atoms differ, the largest is given. An NQR line leaves out the hyperfine field of that order, which would split it.", "The remaining notes are on the crystal's structure and ground state.", "r²SCAN puts the magnetic metals Cr, Fe and Co too low in energy beside many of their compounds, so one that has been made can seem unstable, most of all where that element is among its competing phases.", "r²SCAN can give a metal moments that are too large, or that the real one lacks, and can choose the wrong order."], "caution": "The crystal's structure or ground state is in some doubt; see the notes after the results.", "values": {"sites": {"Y1": {"Vzz_1e21_V_per_m2": 1.0, "asymmetry": 0.55}, "Y2": {"Vzz_1e21_V_per_m2": 1.49, "asymmetry": 0.2}, "Y3": {"Vzz_1e21_V_per_m2": 2.18, "asymmetry": 0.53}, "Fe1": {"Vzz_1e21_V_per_m2": -4.71, "asymmetry": 0.43}, "Fe2": {"Vzz_1e21_V_per_m2": -4.49, "asymmetry": 0.47}, "Fe3": {"Vzz_1e21_V_per_m2": -4.12, "asymmetry": 0.01}, "Ir1": {"Vzz_1e21_V_per_m2": -21.2, "asymmetry": 0.46, "Vzz_axis": "at 43° to its shortest bond (to Fe)", "isotope": "191Ir", "quadrupole_coupling_size_MHz": 417, "highest_NQR_line_MHz": 216}, "Ir2": {"Vzz_1e21_V_per_m2": -20.9, "asymmetry": 0.7, "Vzz_axis": "at 42° to its shortest bond (to Fe)", "isotope": "191Ir", "quadrupole_coupling_size_MHz": 412, "highest_NQR_line_MHz": 222}, "Ir3": {"Vzz_1e21_V_per_m2": -20.7, "asymmetry": 0.78, "Vzz_axis": "at 43° to its shortest bond (to Fe)", "isotope": "191Ir", "quadrupole_coupling_size_MHz": 408, "highest_NQR_line_MHz": 224}, "Ir4": {"Vzz_1e21_V_per_m2": -22.7, "asymmetry": 0.75, "Vzz_axis": "at 45° to its shortest bond (to Fe)", "isotope": "191Ir", "quadrupole_coupling_size_MHz": 449, "highest_NQR_line_MHz": 245}, "Ir5": {"Vzz_1e21_V_per_m2": -23.2, "asymmetry": 0.74, "Vzz_axis": "at 44° to its shortest bond (to Fe)", "isotope": "191Ir", "quadrupole_coupling_size_MHz": 457, "highest_NQR_line_MHz": 248}}}, "structure": {"cell": {"a": 5.121, "b": 5.171, "c": 13.26, "alpha": 86.78, "beta": 88.28, "gamma": 63.65}, "sites": [["Y", "2i", 0.1514, 0.1726, 0.2108], ["Y", "2i", 0.1658, 0.1716, 0.458], ["Y", "2i", 0.4906, 0.5072, 0.126], ["Fe", "1a", 0, 0, 0], ["Fe", "1d", 0.5, 0, 0], ["Fe", "2i", 0.3452, 0.3282, 0.6664], ["Ir", "1c", 0, 0.5, 0], ["Ir", "1h", 0.5, 0.5, 0.5], ["Ir", "2i", 0.1558, 0.6732, 0.3315], ["Ir", "2i", 0.1914, 0.1504, 0.8361], ["Ir", "2i", 0.3424, 0.8277, 0.6672]], "relaxed_in": "r²SCAN", "starting_structure": "a guess, made by putting other elements into another crystal's structure, and relaxing or resizing it with learned potentials"}, "ground_state": {"method": "r²SCAN", "program": "dft", "energy_above_hull_meV_per_atom": 5, "magnetic_order": "ferrimagnetic", "kind_of_order_is_decided_in_this_method": false}, "notes_on_the_results": {"notes": ["By Löwdin's projections in the DFT code, Ir1's d orbitals hold 8.09 electrons, and dxy + dx²−y² − (dxz + dyz)/2 − dz² is +0.16, with z along the axis of Vzz; Ir4's d orbitals hold 8.07 electrons, and dxy + dx²−y² − (dxz + dyz)/2 − dz² is +0.16, with z along the axis of Vzz; Ir5's d orbitals hold 8.06 electrons, and dxy + dx²−y² − (dxz + dyz)/2 − dz² is +0.19, with z along the axis of Vzz. These counts move charge from anions to cations, so they compare only between sites with like neighbours, and to about 0.03 electron. A positive imbalance makes Vzz more positive, but uneven p orbitals, which aren't counted, often outweigh it.", "The gradient at Ir1, Ir2, Ir3, Ir4 and Ir5 is less sure than the known error says.", "At Y1, Y2, Y3, Fe1, Fe2 and Fe3, a coarser mesh of k-points may change the gradient by up to a quarter, or by 0.04 × 10²¹ V/m² where it is small.", "The remaining notes are on the crystal's structure and ground state.", "The magnetic order is undecided, since the lowest states are too close to rank with confidence."]}, "run_times": {"this_property": ["r²SCAN single point with electric field gradients (18 atoms, 648 k-points, spin-polarised): 9.1 min on 16 vCPUs (Intel Xeon).", "r²SCAN single point with electric field gradients on a coarser k-mesh as a check (18 atoms, 288 k-points, spin-polarised): 2.5 min on 16 vCPUs (Intel Xeon).", "r²SCAN single point (18 atoms, 288 k-points, spin-polarised): 3.6 min on 16 vCPUs (AMD EPYC).", "Together these used 4.1 vCPU-hours."]}}